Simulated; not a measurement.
{"formula": "Na2S4O6·2H2O", "space_group": "C2", "property": "relaxed structure and formation energy", "method": {"name": "r²SCAN", "program": "dft", "known_error": "On oxides and halides in our tests, it missed measured formation enthalpies by 0.07 eV per atom and volumes by 1% on average. Its competing phases and elements may have used any of our builds. Put on one zero, their energies agreed within 0.13 meV per atom in nine of ten, but about one magnetic run in fifty ended in another state."}, "notes": ["A learned potential took the relaxation's first steps, and DFT finished it. No distortion of lower symmetry was looked for, except any that an order of spins or orbitals brings, so the crystal may be unstable against one.", "The hull is built from a list of measured and predicted phases of these elements, in the same method. Most of those were relaxed by a learned potential and then loosely by DFT, which in a few left the potential's cell as it was.", "The formation energy leaves out zero-point energy, which matters with so much hydrogen.", "A label such as H1 counts that element's sites, in the structure's order.", "The formation energy is relative to bcc Na, H₂ molecules, orthorhombic S₈ and O₂ molecules.", "Our list of phases has no other structure of this formula, so none was compared.", "The gap in r²SCAN is typically 20 to 30% too narrow, by our tests."], "values": {"formation_energy_eV_per_atom": -1.288, "energy_above_hull_meV_per_atom": 40, "cohesive_energy_eV_per_atom": 3.85, "band_gap_eV": 3.99, "gap_is_direct": true, "least_direct_gap_eV": 3.99, "density_g_per_cm3": 2.12, "volume_Å3_per_atom": 13.32, "magnetic_order": "none", "dimensions_of_bonding": 3, "is_polar": true, "nearest_neighbours_Å": {"H–O": 0.97, "S–O": 1.46, "S–S": 2.01, "Na–O": 2.34}, "neighbours": {"Na": "6 O at 2.34 to 2.44 Å [NaO₆ octahedron, angles 77 to 119°]", "H1 and H2": "1 O at 0.97 Å, facing 1 O at 2.01 to 2.18 Å (O–H···O 144 to 160°)", "S1": "2 S at 2.01 and 2.15 Å (104° apart)", "S2": "3 O at 1.46 Å and 1 S at 2.15 Å", "O1": "1 S at 1.46 Å", "O2": "2 H at 0.97 Å (107° apart) and 2 Na at 2.36 and 2.44 Å (Na–O–Na 84°)", "O3 and O4": "1 S at 1.46 Å and 2 Na at 2.34 to 2.41 Å"}, "shortest_distances_of_other_pairs_Å": {"Na–Na": 3.23}, "lowest_mixture_of_other_formulas": [{"formula": "NaHSO4·H2O", "space_group": "Cc", "share_of_atoms": 0.444, "formation_energy_eV_per_atom": -1.448, "structure_is_from": "the Materials Project"}, {"formula": "Na3(HSO4)(SO4)", "space_group": "P2_1/c", "share_of_atoms": 0.311, "formation_energy_eV_per_atom": -1.796, "structure_is_from": "the Materials Project"}, {"formula": "S", "share_of_atoms": 0.13}, {"formula": "(H5O2)2(SO4)·4H2O", "space_group": "Cc", "share_of_atoms": 0.115, "formation_energy_eV_per_atom": -1.096, "structure_is_from": "the Materials Project"}], "energy_above_that_mixture_meV_per_atom": 40}, "measured": ["Measured on Na2S4O6(H2O)2 (phase not stated): formation enthalpy -550 kcal/mol, or -1.325 eV/atom (298 K).", "Measured on Na2S4O6(H2O)2 (phase not stated): formation enthalpy -550 kcal/mol (298 K)."], "structure": {"cell": {"a": 14.514, "b": 6.331, "c": 5.42, "beta": 105.7}, "sites": [["Na", "4c", 0.2278, 0, 0.4784], ["H", "4c", 0.086, 0.6464, 0.258], ["H", "4c", 0.0975, 0.6559, 0.5519], ["S", "4c", 0.0234, 0.085, 0.8414], ["S", "4c", 0.1343, 0.3193, 0.9168], ["O", "4c", 0.0892, 0.5271, 0.8836], ["O", "4c", 0.1245, 0.7058, 0.4171], ["O", "4c", 0.1813, 0.2672, 0.7183], ["O", "4c", 0.193, 0.2801, 0.1767]], "relaxed_in": "r²SCAN", "before_relaxation": {"source": "a calculated one from the Materials Project", "space_group": "C2", "cell": {"a": 15.087, "b": 6.489, "c": 5.472, "beta": 105.5}, "sites": [["Na", "4c", 0.2306, 0, 0.4822], ["H", "4c", 0.0911, 0.6524, 0.2588], ["H", "4c", 0.1036, 0.6616, 0.5536], ["S", "4c", 0.0241, 0.0823, 0.8455], ["S", "4c", 0.1341, 0.3116, 0.9179], ["O", "4c", 0.0916, 0.5171, 0.8858], ["O", "4c", 0.1293, 0.7105, 0.4171], ["O", "4c", 0.1791, 0.2605, 0.7186], ["O", "4c", 0.1914, 0.2726, 0.1762]]}}, "notes_on_the_results": {"notes": ["Through its 6 O, Na shares faces with 2 Na, and corners with 4 S. Through its 3 O, S2 shares corners with 4 Na.", "The relaxed crystal is itself among the listed phases, one from the Materials Project, and the Materials Project or the COD lists a sample in its space group.", "No moments survive from a start with parallel spins.", "The band gap is direct, at the zone-boundary point k = (0.5, 0.5, −0.5). The conduction bands are as low at a point near k = (0.05, 0.47, 0.49), to within 0.01 eV. Here k is in the reciprocal axes of the conventional cell."]}, "run_times": {"relaxation_and_ground_state": ["The learned potential PET-MAD, first guess at the structure, which DFT may not use (18 atoms): 14 s on 4 vCPUs (Intel Xeon).", "r²SCAN single point (18 atoms, 48 k-points, spin-polarised): 12 s on 4 vCPUs (AMD EPYC).", "r²SCAN single point (18 atoms, 160 k-points): 9 s on 16 vCPUs (AMD EPYC).", "r²SCAN relaxation (18 atoms, 48 k-points, 8 steps): 44 s on 4 vCPUs (Intel Xeon).", "r²SCAN single point with band energies, 2 runs (18 atoms, 48 k-points): 22 s (bands at 8 k-points) and 44 s (bands at 88 k-points) on 4 vCPUs (Intel Xeon).", "Together these used 11 vCPU-minutes."]}}